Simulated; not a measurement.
{"title": "Selective deposition: the packing of a layer of APTES [(3-aminopropyl)triethoxysilane] on bare Ru(0001)", "series": [{"series": "Selective deposition: a layer of APTES [(3-aminopropyl)triethoxysilane] on each surface", "what_changes": "the surface"}, {"series": "Selective deposition: a layer of each inhibitor on bare Ru(0001)", "what_changes": "the inhibitor"}], "layer": "a layer of SiC₉H₂₂NO₃ from APTES, held by C–Ru, N–Ru and O–Ru bonds", "equation": "APTES → SiC₉H₂₂NO₃* + ½ H₂", "notation": "A star marks what is bound to the surface.", "method": {"slab": "The slab was cut from the bulk crystal, with 4 atomic layers. The lowest 2 are held at the bulk's places. Its pattern was then repeated in a wider cell. For this record DFT relaxed all but the 50 held atoms of the slab's 100 (Ru₁₀₀), in a periodic cell of 13.49 by 13.49 Å at 120° (1.57 nm²) that is 30 Å high.", "dft": "Plane-wave PAW DFT, with a cutoff of 540 eV (around which the plane waves fade out), a 2×2 mesh of k-points shifted from Γ by 0.5 and 0.5 of a step, Gaussian smearing of 0.2 eV and a dipole correction. Each gas is one molecule in a box, at the same cutoff. Structures were converged on r²SCAN+rVV10's own forces, nearly always to 0.04 eV/Å, and to 0.1 unless a doubt says otherwise, by our optimiser, in which a learned potential only chooses the next point. Each energy is then a single point with a search for lower electronic states, magnetic ones included. The values in optB88-vdW, rev-vdW-DF2 and RPBE are such single points on r²SCAN+rVV10's structures, and not those methods' own minima or saddles. RPBE has no dispersion term, so can put a state that dispersion binds, as it does a large adsorbed molecule, far too high.", "form": "Its form is the product of a first reaction on the clean face: scission of one of its C–H bonds. Our rule on r²SCAN+rVV10's rates picked it as the likeliest to last, of the forms that were calculated. The hydrogen that it leaves on the face is taken to go as H₂, with no barrier calculated. The fragment may well go on to lose more, which this layer leaves out.", "search": "Molecules were added one at a time, from 309 starts in all, which the potential PET-MAD (PET-MAD-S 1.6, learned from r²SCAN without spin), with D3(BJ) added, relaxed and ranked. The molecules could change their sites, and evenly spaced starts were tried too. The best were also annealed from 450 K with a second learned potential. At each listed coverage DFT took a few steps from the best few of each search, and relaxed the lowest. A lower packing may exist."}, "known_errors": ["This method's transition states missed our check against measurements: r²SCAN+rVV10 put 18 of 19, mostly of small molecules on silicon and metals, lower against the gas than experiments do, and was off by 0.38 eV on average (76% of their mean size, or 3.7 decades in a rate at 250 °C), and rev-vdW-DF2 by 0.30 eV (59%). A second check judged r²SCAN+rVV10's mean errors by pass marks that we fixed beforehand. Its measurements are mostly of small molecules, and its desorptions mostly of weakly bound ones, near 200 K. The 55 free-energy barriers to desorption from metals were 22% off, mostly too high, which passes, but is no better than guessing one value for all (rev-vdW-DF2 was 30% off, mostly too low, and misses). Without Au and Ag r²SCAN+rVV10's error is 32%, which would miss. The 31 on bare oxides and graphite were 18% off, which passes (rev-vdW-DF2 was 29% off, and misses). The 20 prefactors of desorption were 1.5 decades off, mostly too high, which only just passes, but is no better than guessing one value for all. The 16 free-energy barriers to a first reaction on metals were 26% off, mostly too low, which misses (rev-vdW-DF2 was 26% off, mostly too low, and misses). The 14 free-energy barriers to a layer's decomposition on metals were 51% off, mostly too high, which misses, and is no better than guessing one value for all (rev-vdW-DF2 was 50% off, and misses). The worst was four times too high, in a perfect layer that left its fragments no free site, and 3 more layers gave no value. The 10 chances that a precursor reacts at a collision were 4.2 decades off, too high in 8, which misses, and is no better than guessing one value for all (rev-vdW-DF2 was 4.0 decades off, too high in 8, and misses). About half of those references are our estimates from the dose that saturates a face, whereas the calculation is for its best site. The 12 chances that H₂ or CH₄ reacts at a collision with a metal were 1.6 decades off, too high in 12, which passes (rev-vdW-DF2 was 1.0 decades off, too high in 10, and passes). The 43 full layers' densities were 27% off, which misses. On metals the outcome was right for 42 of 43 molecules that react on heating, and 18 of 27 that leave whole, which misses. Another 5 of its slowest cases hadn't ended. No rate was checked for a precursor of Mo, Ru or Hf, on a native oxide, or for any precursor on a layer.", "Of 30 random early layers that were searched again, twice as hard and from another seed, 28 (nine on conductors) were compared in r²SCAN+rVV10, as the other two had since been given another form. The full layer's count changed in 10 (36%), by one molecule in seven and by two in three, so its density is rough. At the same coverage the mean energy of adding moved by 0.05 eV on average (4% of its mean size), either way. The first molecule's moved by over 0.1 eV in five, and by 0.69 eV (32%) at most.", "Every molecule takes one form, that of the first on the clean face, and counts only if it lies about as close to the face as that. Later reactions, such as further bonds to the face or cross-links, are left out, as are the barriers to adding each molecule. The cell holds a whole number of molecules, so the density comes in steps of 0.63 per nm². A real layer has disorder and gaps that so small a cell can't show.", "Energies are electronic ones, extrapolated to no smearing, with no zero-point, thermal or entropy terms and no spin–orbit coupling. They hold for this slab and coverage, and the slab's size wasn't varied for this case.", "These are calculated steps on ideal slabs, and no forecast of whether or where a film grows, even where the methods agree. A rule that we built on such steps called 22 of 50 published cases of selective deposition rightly (44%), where always saying “no selectivity” gets 25."], "coverages": {"about": "An energy of adding is the equation's, for each molecule that was added since the row before, and is negative where that is favourable. Heights are those of each molecule's top atom above the clean face's four highest heavy atoms. The hidden share and the widest opening (a circle's diameter) are of the molecules' van der Waals spheres, seen from straight above. The spacing is the mean distance to the nearest molecule's foot. Charges are Bader's, for each molecule's largest fragment. All but the energies are r²SCAN+rVV10's.", "in_order": [{"molecules": 0, "per_nm2": 0.0, "dipole_e_Å": 0.04, "work_function_eV": 5.14}, {"molecules": 1, "per_nm2": 0.6, "energy_of_adding_eV": {"r²SCAN+rVV10": -2.96, "rev-vdW-DF2": -2.45, "optB88-vdW": -2.49, "RPBE": 0.49}, "bonds_to_the_face": {"N–Ru": {"for_each_molecule": 1.0, "mean_Å": 2.18}, "C–Ru": {"for_each_molecule": 1.0, "mean_Å": 2.17}, "O–Ru": {"for_each_molecule": 2.0, "mean_Å": 2.27}}, "heights_Å": [7.2], "spacing_Å": 13.5, "hidden_share": 0.41, "widest_opening_Å": 7.0, "charge_e": -0.25, "dipole_e_Å": 1.52, "work_function_eV": 3.43}, {"molecules": 2, "per_nm2": 1.3, "is": "the full layer", "bonds_to_the_face": {"N–Ru": {"for_each_molecule": 1.0, "mean_Å": 2.19}, "C–Ru": {"for_each_molecule": 1.0, "mean_Å": 2.17}, "O–Ru": {"for_each_molecule": 2.0, "mean_Å": 2.31}}, "heights_Å": [7.1, 7.2], "spacing_Å": 6.3, "hidden_share": 0.79, "widest_opening_Å": 3.0, "charge_e": -0.39, "dipole_e_Å": 2.22, "work_function_eV": 2.6}, {"molecules": 3, "per_nm2": 1.9, "is": "one more than the full layer", "bonds_to_the_face": {"N–Ru": {"for_each_molecule": 1.0, "mean_Å": 2.2}, "C–Ru": {"for_each_molecule": 0.7, "mean_Å": 2.17}, "O–Ru": {"for_each_molecule": 1.3, "mean_Å": 2.32}}, "heights_Å": [7.0, 7.4, 10.9], "spacing_Å": 6.0, "hidden_share": 0.95, "widest_opening_Å": 1.6, "charge_e": -0.32, "dipole_e_Å": 2.06, "cell's_moment_muB": 0.7, "work_function_eV": 2.78}]}, "full_layer": {"criterion": "By our own criterion the layer is full once further molecules would each gain over 2.0 eV less than the first, on average. That is, roughly and within bounds of our own, how much more weakly a molecule could bind and still be taken up and stay at 200 °C.", "molecules": 2, "per_nm2": 1.3, "count_by_each_method_among_the_listed_coverages": {"r²SCAN+rVV10": 2, "rev-vdW-DF2": 2, "optB88-vdW": 2, "RPBE": 2}}, "values": [{"quantity": "the energy of adding the first molecule", "eV": {"r²SCAN+rVV10": -2.96, "rev-vdW-DF2": -2.45, "optB88-vdW": -2.49, "RPBE": 0.49}, "agreement": "The slab's 3 methods with dispersion agree on the sign, and span 0.51 eV, or 17% of r²SCAN+rVV10's value. RPBE, without dispersion, has the opposite sign to r²SCAN+rVV10."}, {"quantity": "the mean energy of adding a molecule, up to the full layer", "eV": {"r²SCAN+rVV10": -2.6, "rev-vdW-DF2": -2.12, "optB88-vdW": -2.22, "RPBE": 1.07}, "agreement": "The slab's 3 methods with dispersion agree on the sign, and span 0.48 eV, or 18% of r²SCAN+rVV10's value. RPBE, without dispersion, has the opposite sign to r²SCAN+rVV10."}], "notes": ["On a 3×3 mesh of k-points, r²SCAN+rVV10 moves the first molecule's energy by +0.01 eV (0%).", "On a 3×3 mesh of k-points, r²SCAN+rVV10 moves the full layer's mean energy by +0.01 eV (0%)."], "structure": {"about": "The full layer as r²SCAN+rVV10 relaxed it, in Å, without the hydrogens on carbon. The vacuum lies along +z.", "cell_in_the_plane": [[13.49, 0.0], [-6.74, 11.68]], "molecules": ["N 6.65 0.54 14.51; C 7.78 0.62 15.45; C 8.81 1.67 15.07; C 8.32 3.01 14.52; Si 6.83 3.82 15.15; O 6.82 5.41 14.68; C 6.23 6.47 15.48; C 7.29 7.48 15.85; O 5.39 3.11 14.68; C 4.19 3.17 15.48; C 3.99 1.87 16.23; O 6.66 3.79 16.80; C 7.72 4.15 17.68; C 7.79 3.17 18.83; H 5.96 1.27 14.72; H 6.17 -0.35 14.62", "N -2.78 8.10 14.53; C -2.23 7.11 15.45; C -2.80 5.72 15.18; C -1.87 4.82 14.36; Si -0.21 4.50 15.06; O 0.19 2.97 14.56; C 0.46 1.82 15.39; C -0.78 1.01 15.65; O 1.03 5.51 14.65; C 2.07 5.97 15.54; C 1.75 7.35 16.07; O -0.13 4.54 16.71; C -1.07 3.96 17.60; C -1.45 4.94 18.68; H -2.31 9.00 14.63; H -3.76 8.27 14.73"], "atoms_of_the_face_that_they_are_bonded_to": "Ru 6.76 0.73 12.33; Ru 8.12 3.10 12.35; Ru 5.35 3.11 12.34; Ru 0.04 3.05 12.33; Ru 6.74 5.49 12.36; Ru 1.35 5.47 12.35; Ru -1.38 5.43 12.34; Ru -2.70 7.81 12.35"}, "run_times": ["search for a layer's packing with the learned potential PET-MAD and D3(BJ), 5 runs (136 to 280 atoms): 373 to 1,817 s each on 32 vCPUs (Intel Xeon).", "r²SCAN+rVV10 relaxation, with the learned potential PET-MAD choosing the steps, 3 runs (100 to 136 atoms): 91 to 801 s each on 16 vCPUs (AMD EPYC, Intel Xeon).", "r²SCAN+rVV10 single point, with a search for lower electronic states, 6 runs (100 to 208 atoms): 1,500 to 5,154 s each on 16 vCPUs (AMD EPYC, Intel Xeon).", "anneals by molecular dynamics, and relaxations with a learned potential, and not DFT, 3 runs (136 to 208 atoms): 129 to 195 s each on one shared H100.", "r²SCAN+rVV10 start of a relaxation, with the learned potential PET-MAD choosing the steps, 15 runs (136 to 208 atoms): 162 to 1,726 s each on 16 vCPUs (AMD EPYC, Intel Xeon).", "r²SCAN+rVV10 relaxation, with the learned potential PET-MAD choosing the steps (208 atoms): 950 s on 32 vCPUs (AMD EPYC).", "r²SCAN+rVV10 single point, with a search for lower electronic states, 4 runs (100 to 208 atoms): 1,280 to 1,727 s each on 32 vCPUs (AMD EPYC, Intel Xeon).", "r²SCAN+rVV10 relaxation of a molecule in the DFT code, with the learned potential PET-MAD choosing the steps (37 atoms): 55 s on 16 vCPUs (AMD EPYC).", "r²SCAN+rVV10 single point of a molecule in the DFT code, with a search for lower electronic states (37 atoms): 52 s on 16 vCPUs (AMD EPYC).", "r²SCAN+rVV10 relaxation of a molecule in the DFT code, with the learned potential PET-MAD choosing the steps (2 atoms): 11 s on 8 vCPUs (AMD EPYC).", "r²SCAN+rVV10 single point of a molecule in the DFT code, with a search for lower electronic states (2 atoms): 20 s on 8 vCPUs (AMD EPYC).", "search for a layer's weakest molecule with the learned potential PET-MAD and D3(BJ) (172 atoms): 55 s on 16 vCPUs (AMD EPYC).", "rev-vdW-DF2 single point, with a search for lower electronic states, 4 runs (100 to 172 atoms): 924 to 2,540 s each on 16 vCPUs (AMD EPYC, Intel Xeon).", "optB88-vdW single point, with a search for lower electronic states, 4 runs (100 to 172 atoms): 762 to 3,400 s each on 16 vCPUs (AMD EPYC, Intel Xeon).", "RPBE single point, with a search for lower electronic states, 4 runs (100 to 172 atoms): 927 to 3,071 s each on 16 vCPUs (AMD EPYC, Intel Xeon).", "rev-vdW-DF2 single point, with a search for lower electronic states (208 atoms): 686 s on 32 vCPUs (AMD EPYC).", "optB88-vdW single point, with a search for lower electronic states (208 atoms): 505 s on 32 vCPUs (AMD EPYC).", "RPBE single point, with a search for lower electronic states (208 atoms): 435 s on 32 vCPUs (AMD EPYC).", "rev-vdW-DF2 single point of a molecule in the DFT code, with a search for lower electronic states (37 atoms): 38 s on 16 vCPUs (AMD EPYC).", "optB88-vdW single point of a molecule in the DFT code, with a search for lower electronic states (37 atoms): 37 s on 16 vCPUs (AMD EPYC).", "RPBE single point of a molecule in the DFT code, with a search for lower electronic states (37 atoms): 14 s on 16 vCPUs (AMD EPYC).", "rev-vdW-DF2 single point of a molecule in the DFT code, with a search for lower electronic states (2 atoms): 18 s on 8 vCPUs (AMD EPYC).", "optB88-vdW single point of a molecule in the DFT code, with a search for lower electronic states (2 atoms): 16 s on 8 vCPUs (AMD EPYC).", "RPBE single point of a molecule in the DFT code, with a search for lower electronic states (2 atoms): 9 s on 8 vCPUs (AMD EPYC)."]}